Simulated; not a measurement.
{"formula": "MnPd6Al5", "space_group": "Cmmm", "property": "electric field gradients and quadrupole couplings", "method": {"name": "r²SCAN", "program": "our DFT code", "known_error": "In our tests on 74 crystals, none a known magnet or with a U, 83 quadrupole couplings lay typically 10% from the measured ones, but small ones can be far off, and in four salts with nearly degenerate d orbitals Fe's Mössbauer splittings were mostly 1.6 to 3 times too large."}, "notes": ["The gradients are for atoms at rest. Vzz is the tensor's principal value of largest size. A coupling is the size of eQVzz/h, for the isotope's tabulated quadrupole moment Q (Stone, IAEA, INDC(NDS)-0833, 2021). A site's number counts its element's sites in the structure's order.", "The gradients are those of the magnetic state, whose order, uneven filling of the orbitals or slight distortion can give a site a gradient or an asymmetry that the structure's symmetry forbids. Where it makes a site's atoms differ, the largest is given. An NQR line leaves out the hyperfine field of that order, which would split it.", "The remaining notes are on the crystal's structure and ground state.", "r²SCAN can give a metal moments that are too large, or that the real one lacks, and can choose the wrong order."], "caution": "Some of these results are doubtful; see the notes after them.", "structure": {"cell": {"a": 4.332, "b": 12.993, "c": 6.114}, "sites": [["Mn", "2a", 0, 0, 0], ["Pd", "4l", 0, 0.5, 0.2587], ["Pd", "8n", 0, 0.1708, 0.2526], ["Al", "2d", 0, 0, 0.5], ["Al", "4i", 0, 0.3362, 0], ["Al", "4j", 0, 0.3344, 0.5]], "relaxed_in": "r²SCAN", "starting_structure": "a calculated one from the Alexandria database"}, "values": {"sites": {"Mn": {"Vzz_1e21_V_per_m2": 0.23, "asymmetry": 0.24, "isotope": "55Mn", "quadrupole_coupling_size_MHz": 1.85, "highest_NQR_line_MHz": 0.547}, "Pd1": {"Vzz_1e21_V_per_m2": 1.31, "asymmetry": 0.85, "isotope": "105Pd", "quadrupole_coupling_size_MHz": 21.0, "highest_NQR_line_MHz": 5.68}, "Pd2": {"Vzz_1e21_V_per_m2": null}, "Al1": {"Vzz_1e21_V_per_m2": 0.74, "asymmetry": 0.59, "Vzz_axis": "along b", "isotope": "27Al", "quadrupole_coupling_size_MHz": 2.64, "highest_NQR_line_MHz": 0.747}, "Al2": {"Vzz_1e21_V_per_m2": 0.26, "asymmetry": 0.11, "Vzz_axis": "along c", "isotope": "27Al", "quadrupole_coupling_size_MHz": 0.914, "highest_NQR_line_MHz": 0.274}, "Al3": {"Vzz_1e21_V_per_m2": -0.28, "asymmetry": 0.29, "Vzz_axis": "along b", "isotope": "27Al", "quadrupole_coupling_size_MHz": 0.998, "highest_NQR_line_MHz": 0.295}}}, "ground_state": {"method": "r²SCAN", "program": "our DFT code", "energy_above_hull_meV_per_atom": 25, "magnetic_order": "antiferromagnetic"}, "notes_on_the_results": {"notes": ["In 10²¹ V/m², Vzz comes out as +0.48 (asymmetry 0.70) at Pd2. That isn't given as a value, since it changes much with the k-points.", "By Löwdin's projections, Al1's p orbital along the axis of Vzz holds 0.73 electrons, and the two across it 0.83 each on average; Al2's p orbital along the axis of Vzz holds 0.74 electrons, and the two across it 0.82 each on average; Al3's p orbital along the axis of Vzz holds 0.77 electrons, and the two across it 0.76 each on average. These counts move charge from anions to cations, so they compare only between sites with like neighbours, and to about 0.03 electron. In our tests an imbalance of under 0.2 electron followed the gradient poorly.", "The gradient at Pd1 is what is left of large parts that cancel. In our repeats of gradients over 0.3 × 10²¹ V/m² that passed our other checks, our DFT code's and VASP's sizes differed by over a quarter at 3 of 36 sites of Pd and 12 of 55 of Pt.", "At Mn and Pd1, a coarser mesh of k-points may change the gradient by up to a quarter, or by 0.04 × 10²¹ V/m² where it is small.", "Where the asymmetry is near 1, Vzz's sign and axis say little."]}, "run_times": {"this_property": ["Our DFT code, r²SCAN single point with electric field gradients, 2 runs (24 atoms, spin-polarised): 71 s (288 k-points) and 1.7 min (576 k-points) on 16 vCPUs (AMD EPYC).", "Our DFT code, r²SCAN single point (24 atoms, 288 k-points, spin-polarised): 1.7 min on 16 vCPUs (AMD EPYC).", "Together these used 74 vCPU-minutes."]}}